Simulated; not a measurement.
{"film": "Mo", "face": "Mo(110)", "precursor": "MoCp(CO)2(NO)", "co_reactants": ["CH3CH(CH3)OH"], "abbreviations": {"CpH": "cyclopentadiene, C5H6", "Cp": "cyclopentadienyl, C5H5"}, "about": "A calculated cycle of thermal atomic layer deposition (ALD), in growth on one face of the film itself, so it says nothing of nucleation on another material. Its values are calculated, and use a measurement only where they say so. The precursor and the process may never have been tried, and volatility wasn't calculated. * marks an adsorbed species, (g) a gas and (s) a solid. Formulas show which atoms are joined, and no multiple bonds.", "caveat": "In rev-vdW-DF2's tests of this slab with Cl, CO and an adatom, a finer k-mesh than the energies' moved an energy of adsorption by up to 0.03 eV (1.5%), a wider cell (where the site was the same) by 0.02 eV (0.8%), and more held layers by 0.02 eV (0.9%), where the percentages are of those energies' mean size. ", "series": ["Thermal ALD on Mo(110) with CH3CH(CH3)OH, in which the metal's precursor changes", "Thermal ALD on Mo(110) from MoCp(CO)2(NO), in which the co-reactant changes", "Thermal ALD from MoCp(CO)2(NO) and CH3CH(CH3)OH, in which the film or its face changes"], "conditions": "MoCp(CO)2(NO) at 10 Pa for 2 s, then CH3CH(CH3)OH at 100 Pa for 10 s, each followed by 5 s in vacuum.", "method": {"slab": "The slab was cut from the crystal at rev-vdW-DF2's lattice (a = 3.149 Å), and is 6.7 Å thick, with its lowest 50% of atoms held.", "dft": "Plane-wave PAW DFT in our DFT code. Each adsorbed fragment and each step was calculated alone on a slab about 11 to 14 Å wide. Learned potentials proposed poses and paths, and rev-vdW-DF2 gave the structures and the adsorbates' harmonic vibrations. r²SCAN+rVV10, optB88-vdW and RPBE are single points on those. optB88-vdW is close kin to rev-vdW-DF2, so their agreement shows little. RPBE has no dispersion, and can leave a molecule unbound on those structures, which acts as a false barrier to its landing, so its kinetics means little for bulky precursors.", "network": "The steps were listed by rule: the loss of each ligand, the scissions of small fragments, chosen transfers of H and of ligands, and the ways to volatile products. A step outside that list may be faster. A metal complex or silane that any of our cycles doses is taken only in the pose in which it lands, even where a step makes it on the face. Some have a form that is lower by 0.2 to about 2 eV, so such a step can be far too slow. A larger ligand breaks down only by the one or two routes that a rough search with the learned potential PET-MAD found easiest, and takes H in one order. That choice matters: for one Ru precursor, adding other cycles' carbon fragments cut the growth 7 to 600 times, and the precursor's own deposition thousands of times.", "rates": "Harmonic transition-state theory, on the adsorbates' own modes less a saddle's lowest, with those under 50 cm⁻¹ raised to that, and ideal gases with their full entropy. There's no tunnelling, and equivalent paths count once. Diffusion and a molecule's landing in its adsorbed state are assumed to have no barrier. An atom joins or leaves a solid, with no barrier, as a bare adatom. On a flat face a lone one usually lies well above the solid, so the last ligand may leave more easily at a real step or island. A metal atom can also do so with one of the face's O, as at a kink, and in a further run with one halogen. Either can give etching, which may or may not be real. Where DFT's layers of a compound film's own elements, or of Al or Zn, gather into islands, atoms also pass straight between those and the solids, which can speed etching as well as growth, though a step's values are a lone adatom's. Other atoms first have to leave theirs.", "simulation": "Our own mean-field rate equations, with 15 sites a nm² and nothing fitted to measurements, ran from the clean face for up to 100 cycles. Residues can go on building up for thousands, so even a growth that isn't marked as still changing may later fall, or stop. By-products never return, one with a metal, Si or B but no C or H leaves no faster than its vapour pressure in that functional allows (where it isn't also a reactant, and the calculated solids and 100 Pa of O2 can make it up; RPBE's is often many powers of ten above the others', and can give false etching), and the face keeps its structure. In a cycle, residues stay on top and block the face, and a solid that their chemical potentials favour is only noted. The precursor was also run by itself, on the steps that all its cycles on this face share, and once more with its metal's carbides, nitrides, oxides and phosphides free to grow and one atomic layer of the film within reach. Any carbon of its own can also become graphite, with no barrier, in a third such run, and in no other. In those three its own O, and its N except on a nitride, are crowded as its other fragments are. No other solid has a surface of its own, so the model can miss the growth of an oxide that ends a real window. The cycles ended sooner only where they repeated exactly, or were very slow to integrate. Any others are marked as still changing if their deposit varied by over 5% plus 0.005 atoms a nm² in the last 30, unless they swing. A swing's mean can depend on the time steps. Bare foreign adatoms that are under 1e-20 a site name no solid, unless the face also holds islands of them, or bare carbon chains.", "crowding": "A fragment's binding weakens as in DFT's layers of it, or of one with the same two or more atoms other than H, and steeply beyond the densest, which a small cell can make too sharp for a large ligand. Any other, and NH3, is raised by the layer's spreading pressure times its van der Waals footprint, and if it's volatile by at most its binding. Any attraction in DFT's layers is left out, unless single atoms gather into islands. A gas with a calculated vapour pressure counts as volatile above 1e-4 Pa, a sharp switch that can itself start or stop the growth. Only this cycle's own layers lend their curves, so another cycle on this face may crowd the same fragment differently. A molecule that may lie on top of the layer takes almost no room, so one that evaporates slowly can pile up past a layer. A metal complex's saddle is raised as its reactants are, and any other by the mean of its two sides. There are no hydrogen bonds between unlike species, so NH3 and H2O are hindered too much. In 5678 of our rev-vdW-DF2 calculations of a fragment or a saddle in a layer of another, made after this rule was chosen, the mean rise was 0.52 eV, and 0.80 eV by this rule, whose mean error was 0.50 eV (77% of the rises' mean size). 40% of those layers were of O, CO, Cl or F, and 75% on pure metals. A full layer can jam, since a step's products need their whole size in it, which can give a false lack of growth. Growth can be very sensitive to those sizes: making one residue 7% smaller cut one cycle's a hundredfold, and giving fragments that differ only in H their own sizes, in place of one, moved some onsets by over 200 K, in several functionals alike. The model also assumes that H crowds only H, that bare metal atoms crowd only each other, that a co-reactant's own O, N, halogen, Si, B, Al or Zn species crowd only each other (but for O beside a halide or oxide precursor), and that all the rest crowd each other. In DFT's layers those groups do crowd each other. The assumption stands in for a real layer's defects and for reactions on top of it, so the groups' amounts can add up to more than a real face holds. One further run has a single group. Where a layer was calculated in two cells, and its lone fragment binds more strongly in the wider one than in the narrower, that gain is left out, as is any smaller repulsion."}, "checks_against_measurements": ["This model missed our pass mark against published processes (70% of each outcome right, and temperatures within 50 K, better than guessing their median and 75% in order). So did an earlier version, whose cases guided its changes. It ran at its own doses, on flat faces, and is fitted to no case, but wasn't built blind to any. Growth counted, self-limited or not, at any temperature that the paper tried, unless one foreign solid stayed favoured. The figures are rev-vdW-DF2's. Its new cases are too few for a pass. Of 6 processes that grew the metal, it grew it in 3, but all of those are just old cases with one more dose. In 6 that grew an oxide or a nitride, it grew no metal, but nothing else either. For 7 precursors, its temperatures of decomposition were a mean 219 K from the published ones (42% of the absolute temperature; +162 K with its sign), or 120 K (23%; +40 K) if their carbon can become graphite, against 85 K for guessing their median. Many of the published ones are only upper bounds, and one is disputed. On the old cases, which are no test of the changes, it grew the metal in 19 of the 24 that did (RPBE in 4, and rev-vdW-DF2 in 2 if every adsorbate crowds every other), and wrongly in 3 of the 11 that didn't. It was off by 78 K (16%; +58 K) in 18 lowest reported temperatures of growth, against 47 K for guessing, and by 267 K (50%; +255 K) in 8 of decomposition, or 126 K (24%; +37 K) with graphite, against 86 K. Temperatures outside 50 to 650 °C count as those ends, and without graphite 9 of the 15 precursors didn't decompose below 650 °C. Most of the processes that grew the metal burn the ligands of Ru, Rh or Ir, and none confirms the model's growth from a chloride, or of a silicide or an aluminide.", "Against the tabulated enthalpies of 26 whole reactions of 12 precursors (halides, carbonyls and RuO₄), for each molecule of precursor, the mean absolute error was 1.57 eV (47% of the mean size) in rev-vdW-DF2, 1.59 (47%) in r²SCAN+rVV10, 1.94 (57%) in optB88-vdW and 1.76 (52%) in RPBE. Every one was too far uphill in every method, so the methods' spread doesn't show this error. VASP repeated three of them in all but RPBE, and was a further 0.05 to 0.36 eV uphill (2% to 13% of the error). In rev-vdW-DF2, 93 differences between them of over 0.3 eV (5.1 on average) were 15% off, and 95% had the right sign. So rev-vdW-DF2 missed our pass mark (0.5 eV and 15%). For 3 that burn two precursors' ligands, the mean absolute error was 5.53 eV (8.9% of the mean size) in rev-vdW-DF2, 4.46 (7.1%) in r²SCAN+rVV10, 5.67 (9.1%) in optB88-vdW and 4.88 (7.8%) in RPBE. So rev-vdW-DF2 missed our pass mark (the same).", "Against 15 barriers of small molecules on Ru, Rh, Ir and NiAl, derived from measurements (three are those of functionals that match molecular beams, one of them RPBE), the mean absolute error was 0.41 eV (46% of the mean size) in rev-vdW-DF2, 0.50 (55%) in r²SCAN+rVV10, 0.35 (39%) in optB88-vdW and 0.16 (18%) in RPBE. On average rev-vdW-DF2 put the 7 from the gas 0.56 eV (77%) too low, the 5 splittings on the surface 0.29 eV (31%) too low and the 3 recombinations 0.28 eV (22%) too high. In rev-vdW-DF2, 29 differences between them of over 0.2 eV (0.87 on average) were 58% off, and 86% had the right sign. So rev-vdW-DF2 missed our pass mark (0.2 eV and 25%, with differences under 50% off and 85% right in sign). RPBE met it. Trends between faces are barely tested. No measured case had a halogen, a precursor or a large ligand, or was on Mo or a silicide.", "Against 9 binding energies of H, O and small molecules on Ru, Rh and Ir, derived from measurements, the mean absolute error was 0.33 eV (29% of the mean size) in rev-vdW-DF2, 0.49 (43%) in r²SCAN+rVV10, 0.33 (29%) in optB88-vdW and 0.29 (25%) in RPBE. In rev-vdW-DF2, all of them were too strong. RPBE's error is mostly that of NH₃ and two alkanes, which it binds too weakly or not at all. In rev-vdW-DF2, 7 differences between them of over 0.2 eV (0.61 on average) were 25% off, and 100% had the right sign. So rev-vdW-DF2 missed our pass mark (0.2 eV and 25%, with differences under 50% off and 85% right in sign). Trends between faces are barely tested. No measured case had a halogen, a precursor or a large ligand, or was on Mo or a compound."], "this_network": {"fragments": 98, "steps": {"with a saddle": 136, "with no saddle on their lowest proposed path": 5, "with an estimated top": 7}, "layers": 18}, "how_steps_are_given": "Each functional's list is the reaction energy and the barrier (electronic, in eV), and log10 of the rate constant per second at 200, 300 and 400 °C. All are for the bare face, and count from reactants that lie apart, so crowding changes them. A rate is the constant times each reactant's coverage, and a landing's is for one site at its dose's pressure. The bonds and the prefactor are rev-vdW-DF2's, and the prefactor goes with the electronic barrier at 300 °C. The lists of fastest steps rank only scissions, chosen transfers and desorption, and not additions or most other reverse steps, which may be faster.", "cycle": {"simulation": "rev-vdW-DF2's at 400 °C", "outcome": "no growth of Mo, with solid C favoured", "route": "A closed route for one unit of film, which doesn't run at any useful rate. It's pieced together from the commonest steps in any of that simulation's cycles, with a preference for taking up a co-reactant and for ordinary by-products.", "net": {"reaction": "MoCp(CO)2(NO)(g) + 1/2 CH3CH(CH3)OH(g) → Mo(s) + 1/2 CpH(g) + 1/2 CH3C(CH3)O(g) + 5/8 CH2CHCCH(g) + 3/2 CO2(g) + 1/2 HCN(g) + 1/4 N2(g)", "electronic energy, and free energy at 200, 300 and 400 °C with each gas at 1 bar, in eV": {"rev-vdW-DF2": [0.91, -0.95, -1.31, -1.66], "r²SCAN+rVV10": [0.92, -0.94, -1.3, -1.65], "optB88-vdW": [0.9, -0.95, -1.31, -1.66], "RPBE": [0.53, -1.32, -1.68, -2.03]}, "agreement": "The functionals agree on the sign at 300 °C, where they differ by up to 0.38 eV, or 27% of its mean size.", "by_other_methods": {"about": "Enthalpy at 298 K, partly from measurement. The gases and the solid's free atoms are in each method, in Gaussians, with rev-vdW-DF2's vibrations. The atoms condense by their elements' measured enthalpies of sublimation (CRC Handbook, 2000), and a compound forms from its elements in rev-vdW-DF2. It has no spin–orbit coupling, whose lowering of a heavy atom would put deposition further downhill. No rate or simulation uses it. Against the tabulated enthalpies of 12 reductions of gaseous halides and oxides by H₂, the mean absolute error was 0.46 eV (20% of the mean size) in ωB97M-V, 0.55 (23%) in ωB97M(2) and 0.35 (15%) in CCSD(T). So ωB97M-V missed our pass mark (0.5 eV and 15%). On the 26 reactions by which the slabs' methods were checked, the mean absolute error was 0.72 eV (21% of the mean size) in ωB97M-V, 0.85 (25%) in ωB97M(2) and 0.32 (9.4%) in CCSD(T). On the 3 that burn ligands, the mean absolute error was 1.68 eV (2.7% of the mean size) in ωB97M-V, 1.68 (2.7%) in ωB97M(2) and 0.32 (2.1%) in CCSD(T) (on the 1 that gave a value). No scored case had Rh or Ir.", "enthalpy_at_25_°C_eV": {"CCSD(T)": -0.29, "ωB97M-V": -0.98, "ωB97M(2)": 0.1}}}, "doses": [{"dose": "MoCp(CO)2(NO)", "sum": "MoCp(CO)2(NO)(g) + 1/2 MoCpN(CO)* → 1/2 Mo(s) + MoCpN(CO)2* + 5/8 CH2CHCCH(g) + 1/4 N2(g) + 1/4 C2* + 3/2 O*", "steps": [{"step": "MoCp(CO)2(NO)(g) → MoCp(CO)2(NO)*", "rev-vdW-DF2": [-6.14, 0.0, 3.7, 3.7, 3.6], "r²SCAN+rVV10": [-6.77, 0.0, 3.7, 3.7, 3.6], "optB88-vdW": [-5.96, 0.0, 3.7, 3.7, 3.6], "RPBE": [-3.51, 0.0, 3.7, 3.7, 3.6]}, {"step": "MoCp(CO)2(NO)* → MoCpN(CO)2* + O*, with no saddle by assumption", "note": "Many starts of MoCp(CO)2(NO)* fell apart as they relaxed on the learned potential PET-MAD, so the simulation lets it split and rejoin with no saddle, beside any path that has one. DFT didn't test that.", "reaction_energy_eV": {"rev-vdW-DF2": -3.84, "r²SCAN+rVV10": -4.08, "optB88-vdW": -3.86, "RPBE": -3.71}}, {"step": "MoCpN(CO)* → MoCpN* + CO*", "times": "1/2", "rev-vdW-DF2": [0.7, 0.82, 4.5, 6.0, 7.1], "r²SCAN+rVV10": [0.72, 0.92, 3.4, 5.2, 6.4], "optB88-vdW": [0.74, 0.75, 5.2, 6.7, 7.7], "RPBE": [0.97, 0.97, 4.1, 5.8, 7.0], "bonds_at_the_saddle": "Mo–C 2.83 Å", "log10_prefactor": 13.2}, {"step": "MoCpN* → MoN* + (Cp)*", "times": "1/2", "rev-vdW-DF2": [0.29, 0.82, 3.9, 5.4, 6.5], "r²SCAN+rVV10": [0.32, 0.87, 3.4, 5.0, 6.2], "optB88-vdW": [0.32, 0.86, 3.5, 5.1, 6.3], "RPBE": [0.32, 0.91, 2.9, 4.6, 5.9], "bonds_at_the_saddle": "Mo–C 3.71 Å", "log10_prefactor": 12.6}, {"step": "(Cp)* → CHCHCHCHCH*", "times": "1/2", "rev-vdW-DF2": [-0.53, 0.63, 6.7, 7.8, 8.6], "r²SCAN+rVV10": [-0.61, 0.65, 6.6, 7.7, 8.5], "optB88-vdW": [-0.52, 0.66, 6.4, 7.6, 8.4], "RPBE": [-0.46, 0.69, 6.2, 7.4, 8.2], "bonds_at_the_saddle": "C–C 2.00 Å", "log10_prefactor": 13.4}, {"step": "CHCHCHCHCH* → CHCHCCHCH* + H*", "times": "1/2", "rev-vdW-DF2": [-0.44, 0.43, 10.5, 11.0, 11.4], "r²SCAN+rVV10": [-0.53, 0.4, 10.7, 11.2, 11.6], "optB88-vdW": [-0.42, 0.48, 9.9, 10.5, 11.0], "RPBE": [-0.38, 0.49, 9.8, 10.5, 10.9], "bonds_at_the_saddle": "C–H 1.54 Å", "log10_prefactor": 14.8}, {"step": "CHCHCCHCH* → CHCHCCH* + CH*", "times": "1/2", "rev-vdW-DF2": [-0.7, 0.56, 7.8, 8.7, 9.4], "r²SCAN+rVV10": [-0.83, 0.51, 8.3, 9.2, 9.8], "optB88-vdW": [-0.64, 0.67, 6.5, 7.7, 8.6], "RPBE": [-0.72, 0.61, 7.2, 8.2, 9.0], "bonds_at_the_saddle": "C–C 1.90 Å", "log10_prefactor": 13.6}, {"step": "MoN* → Mo* + N*", "times": "1/2", "rev-vdW-DF2": [0.04, 0.52, 7.6, 8.5, 9.2], "r²SCAN+rVV10": [0.01, 0.5, 7.8, 8.7, 9.4], "optB88-vdW": [0.0, 0.49, 7.9, 8.8, 9.4], "RPBE": [-0.03, 0.49, 7.9, 8.8, 9.4], "bonds_at_the_saddle": "Mo–N 2.98 Å", "log10_prefactor": 13.1}, {"step": "CO* → C* + O*", "times": "1/2", "rev-vdW-DF2": [-1.73, 0.83, 3.9, 5.4, 6.4], "r²SCAN+rVV10": [-1.88, 0.9, 3.1, 4.7, 5.8], "optB88-vdW": [-1.71, 0.82, 4.0, 5.4, 6.4], "RPBE": [-1.4, 1.03, 1.8, 3.6, 4.9], "bonds_at_the_saddle": "C–O 1.88 Å", "log10_prefactor": 12.7}, {"step": "CH* → C* + H*", "times": "1/4", "rev-vdW-DF2": [-0.01, 1.11, 2.3, 4.2, 5.5], "r²SCAN+rVV10": [-0.03, 1.18, 1.5, 3.5, 4.9], "optB88-vdW": [0.04, 1.17, 1.6, 3.6, 5.0], "RPBE": [0.16, 1.24, 0.9, 3.0, 4.5], "bonds_at_the_saddle": "C–H 1.53 Å", "log10_prefactor": 13.9}, {"step": "2 CH* → C2H2*", "times": "1/8", "rev-vdW-DF2": [0.02, 1.09, 0.9, 3.0, 4.4], "r²SCAN+rVV10": [0.13, 1.2, -0.2, 2.1, 3.7], "optB88-vdW": [0.04, 1.1, 0.8, 2.9, 4.4], "RPBE": [0.05, 1.12, 0.7, 2.8, 4.3], "bonds_at_the_saddle": "C–C 2.02 Å", "log10_prefactor": 12.6}, {"step": "2 C* → C2*", "times": "3/8", "rev-vdW-DF2": [-0.13, 1.65, -4.3, -1.3, 0.9], "r²SCAN+rVV10": [-0.1, 1.72, -5.0, -1.9, 0.4], "optB88-vdW": [-0.21, 1.57, -3.5, -0.6, 1.4], "RPBE": [-0.35, 1.39, -1.5, 1.1, 2.8], "bonds_at_the_saddle": "C–C 2.06 Å", "log10_prefactor": 13.2}, {"step": "C2* + H* → CHC*", "times": "1/8", "rev-vdW-DF2": [0.15, 1.15, 1.3, 3.4, 4.9], "r²SCAN+rVV10": [0.21, 1.24, 0.4, 2.6, 4.2], "optB88-vdW": [0.14, 1.19, 0.9, 3.0, 4.6], "RPBE": [0.1, 1.15, 1.3, 3.4, 4.9], "bonds_at_the_saddle": "C–H 1.39 Å", "log10_prefactor": 13.5}, {"step": "C2H2* + CHC* → CHCHCCH*", "times": "1/8", "rev-vdW-DF2": [0.95, 1.36, -1.6, 1.0, 2.7], "r²SCAN+rVV10": [1.09, 1.49, -2.9, -0.2, 1.8], "optB88-vdW": [0.95, 1.41, -2.1, 0.6, 2.4], "RPBE": [0.97, 1.42, -2.3, 0.4, 2.3], "bonds_at_the_saddle": "C–C 1.85 Å", "log10_prefactor": 12.9}, {"step": "CHCHCCH* + H* → CH2CHCCH*", "times": "5/8", "rev-vdW-DF2": [0.33, 0.84, 4.4, 6.0, 7.1], "r²SCAN+rVV10": [0.38, 0.91, 3.6, 5.3, 6.5], "optB88-vdW": [0.33, 0.87, 4.1, 5.7, 6.8], "RPBE": [0.28, 0.83, 4.5, 6.0, 7.1], "bonds_at_the_saddle": "C–H 1.61 Å", "log10_prefactor": 13.3}, {"step": "CH2CHCCH* → CH2CHCCH(g)", "times": "5/8", "rev-vdW-DF2": [4.9, 4.9, -33.1, -23.9, -17.5], "r²SCAN+rVV10": [5.35, 5.35, -37.8, -27.9, -20.9], "optB88-vdW": [4.64, 4.64, -30.2, -21.5, -15.5], "RPBE": [3.61, 3.61, -19.2, -12.5, -7.8], "log10_prefactor": 19.2}, {"step": "2 N* → N2*", "times": "1/4", "rev-vdW-DF2": [1.97, 2.59, -13.7, -8.9, -5.6], "r²SCAN+rVV10": [2.1, 2.78, -15.8, -10.7, -7.0], "optB88-vdW": [2.07, 2.63, -14.1, -9.3, -5.8], "RPBE": [2.01, 2.6, -13.8, -9.0, -5.6], "bonds_at_the_saddle": "N–N 1.82 Å", "log10_prefactor": 13.8}, {"step": "N2* → N2(g)", "times": "1/4", "rev-vdW-DF2": [1.61, 1.61, -0.6, 2.4, 4.4], "r²SCAN+rVV10": [1.8, 1.8, -2.6, 0.7, 3.0], "optB88-vdW": [1.5, 1.5, 0.6, 3.3, 5.2], "RPBE": [0.78, 0.78, 8.3, 9.7, 10.6], "log10_prefactor": 16.5}, {"step": "Mo* → Mo(s)", "times": "1/2", "reaction_energy_eV": {"rev-vdW-DF2": -1.12, "r²SCAN+rVV10": -1.18, "optB88-vdW": -1.03, "RPBE": -0.99}}]}, {"dose": "CH3CH(CH3)OH", "sum": "MoCpN(CO)2* + 1/2 CH3CH(CH3)OH(g) + 1/4 C2* + 3/2 O* → 1/2 Mo(s) + 1/2 MoCpN(CO)* + 1/2 CpH(g) + 1/2 CH3C(CH3)O(g) + 3/2 CO2(g) + 1/2 HCN(g)", "steps": [{"step": "MoCpN(CO)2* → MoCpN(CO)* + CO*", "rev-vdW-DF2": [0.58, 1.05, 2.3, 4.2, 5.6], "r²SCAN+rVV10": [0.51, 1.08, 2.0, 4.0, 5.4], "optB88-vdW": [0.52, 1.01, 2.7, 4.6, 5.9], "RPBE": [0.33, 0.98, 3.0, 4.9, 6.1], "bonds_at_the_saddle": "Mo–C 2.70 Å", "log10_prefactor": 13.5}, {"step": "MoCpN(CO)* → MoCpN* + CO*", "times": "1/2", "values": "as above"}, {"step": "MoCpN* → Mo(Cp)* + N*", "times": "1/2", "rev-vdW-DF2": [0.36, 0.99, 2.7, 4.6, 5.8], "r²SCAN+rVV10": [0.37, 1.02, 2.4, 4.3, 5.6], "optB88-vdW": [0.39, 0.96, 3.0, 4.8, 6.1], "RPBE": [0.41, 0.93, 3.3, 5.1, 6.3], "bonds_at_the_saddle": "Mo–N 3.02 Å", "log10_prefactor": 13.3}, {"step": "Mo(Cp)* → Mo* + (Cp)*", "times": "1/2", "rev-vdW-DF2": [-0.03, 0.15, 11.0, 11.3, 11.5], "r²SCAN+rVV10": [-0.05, 0.18, 10.7, 11.1, 11.3], "optB88-vdW": [-0.07, 0.11, 11.4, 11.7, 11.9], "RPBE": [-0.12, 0.11, 11.4, 11.6, 11.8], "bonds_at_the_saddle": "Mo–C 3.27 Å", "log10_prefactor": 12.6}, {"step": "CH3CH(CH3)OH(g) → CH3CH(CH3)OH*", "times": "1/2", "rev-vdW-DF2": [-1.03, 0.0, 5.0, 5.0, 4.9], "r²SCAN+rVV10": [-1.19, 0.0, 5.0, 5.0, 4.9], "optB88-vdW": [-1.08, 0.0, 5.0, 5.0, 4.9], "RPBE": [-0.13, 0.0, 2.0, 1.9, 1.9]}, {"step": "CH3CH(CH3)OH* → CH3CH(CH3)O* + H*", "times": "1/2", "rev-vdW-DF2": [-1.58, 0.28, 11.7, 12.0, 12.1], "r²SCAN+rVV10": [-1.7, 0.29, 11.6, 11.9, 12.1], "optB88-vdW": [-1.6, 0.3, 11.5, 11.8, 12.0], "RPBE": [-1.34, 0.37, 10.8, 11.2, 11.5], "bonds_at_the_saddle": "O–H 1.18 Å", "log10_prefactor": 14.4}, {"step": "CH3CH(CH3)O* → CH3C(CH3)O* + H*", "times": "1/2", "rev-vdW-DF2": [0.02, 0.81, 5.9, 7.1, 8.0], "r²SCAN+rVV10": [-0.02, 0.83, 5.6, 6.9, 7.8], "optB88-vdW": [0.09, 0.9, 4.9, 6.2, 7.3], "RPBE": [0.21, 0.97, 4.2, 5.7, 6.8], "bonds_at_the_saddle": "C–H 1.57 Å", "log10_prefactor": 14.2}, {"step": "(Cp)* + H* → CpH*", "times": "1/2", "rev-vdW-DF2": [0.68, 0.93, 3.5, 5.2, 6.4], "r²SCAN+rVV10": [0.73, 0.98, 2.9, 4.7, 6.0], "optB88-vdW": [0.66, 0.98, 3.0, 4.7, 6.0], "RPBE": [0.63, 0.95, 3.3, 5.0, 6.2], "bonds_at_the_saddle": "C–H 1.48 Å", "log10_prefactor": 13.3}, {"step": "CpH* → CpH(g)", "times": "1/2", "rev-vdW-DF2": [2.52, 2.52, -8.9, -4.2, -0.9], "r²SCAN+rVV10": [2.81, 2.81, -12.0, -6.7, -3.1], "optB88-vdW": [2.36, 2.36, -7.2, -2.8, 0.3], "RPBE": [1.12, 1.12, 6.1, 8.1, 9.6], "log10_prefactor": 18.0}, {"step": "CH3C(CH3)O* → CH3C(CH3)O(g)", "times": "1/2", "rev-vdW-DF2": [1.91, 1.91, -1.8, 1.7, 4.1], "r²SCAN+rVV10": [2.15, 2.15, -4.3, -0.3, 2.4], "optB88-vdW": [1.95, 1.95, -2.1, 1.4, 3.9], "RPBE": [0.7, 0.7, 11.2, 12.4, 13.1], "log10_prefactor": 18.6}, {"step": "C2* → 2 C*", "times": "1/4", "rev-vdW-DF2": [0.13, 1.78, -5.2, -2.0, 0.3], "r²SCAN+rVV10": [0.1, 1.82, -5.6, -2.3, 0.1], "optB88-vdW": [0.21, 1.78, -5.1, -1.9, 0.4], "RPBE": [0.35, 1.74, -4.7, -1.5, 0.7], "bonds_at_the_saddle": "C–C 2.06 Å", "log10_prefactor": 13.7}, {"step": "CO* + O* → CO2*", "times": "3/2", "rev-vdW-DF2": [1.47, 1.74, -5.9, -2.7, -0.4], "r²SCAN+rVV10": [1.56, 1.86, -7.2, -3.8, -1.3], "optB88-vdW": [1.51, 1.76, -6.1, -2.8, -0.5], "RPBE": [1.58, 1.77, -6.2, -2.9, -0.6], "bonds_at_the_saddle": "C–O 1.66 Å", "log10_prefactor": 12.6}, {"step": "CO2* → CO2(g)", "times": "3/2", "rev-vdW-DF2": [1.55, 1.55, 0.1, 3.0, 5.0], "r²SCAN+rVV10": [1.77, 1.77, -2.2, 1.0, 3.3], "optB88-vdW": [1.54, 1.54, 0.2, 3.1, 5.1], "RPBE": [0.58, 0.58, 10.5, 11.6, 12.3], "log10_prefactor": 16.7}, {"step": "C* + N* → CN*", "times": "1/2", "rev-vdW-DF2": [0.51, 1.96, -7.7, -4.1, -1.5], "r²SCAN+rVV10": [0.58, 2.09, -9.1, -5.2, -2.5], "optB88-vdW": [0.52, 1.95, -7.5, -4.0, -1.4], "RPBE": [0.43, 1.84, -6.4, -3.0, -0.6], "bonds_at_the_saddle": "C–N 1.88 Å", "log10_prefactor": 13.2}, {"step": "CN* + H* → HCN*", "times": "1/2", "rev-vdW-DF2": [0.12, 1.24, 0.5, 2.8, 4.4], "r²SCAN+rVV10": [0.18, 1.32, -0.4, 2.1, 3.8], "optB88-vdW": [0.11, 1.25, 0.4, 2.7, 4.3], "RPBE": [0.08, 1.24, 0.5, 2.8, 4.4], "bonds_at_the_saddle": "C–H 1.65 Å", "log10_prefactor": 13.7}, {"step": "HCN* → HCN(g)", "times": "1/2", "rev-vdW-DF2": [3.36, 3.36, -18.3, -12.1, -7.8], "r²SCAN+rVV10": [3.65, 3.65, -21.4, -14.7, -10.0], "optB88-vdW": [3.23, 3.23, -16.9, -11.0, -6.8], "RPBE": [2.58, 2.58, -9.9, -5.2, -1.9], "log10_prefactor": 17.4}, {"step": "Mo* → Mo(s)", "times": "1/2", "values": "as above"}]}]}, "competing_reactions": {"fastest_steps_of_each_reactant_and_ligand": {"MoCp(CO)2(NO)*": [{"step": "MoCp(CO)2(NO)* → MoCpN(CO)2* + O*, with no saddle by assumption", "values": "as above"}, {"step": "MoCp(CO)2(NO)* → MoCp(CO)(NO)* + CO*", "rev-vdW-DF2": [-0.04, 0.55, 7.5, 8.5, 9.2], "r²SCAN+rVV10": [-0.13, 0.54, 7.6, 8.6, 9.3], "optB88-vdW": [-0.08, 0.53, 7.6, 8.6, 9.3], "RPBE": [-0.17, 0.59, 7.0, 8.1, 8.9], "bonds_at_the_saddle": "Mo–C 2.58 Å", "log10_prefactor": 13.3}, {"step": "MoCp(CO)2(NO)* → MoCp(CO)2* + NO*", "rev-vdW-DF2": [-0.37, 0.52, 7.4, 8.3, 9.0], "r²SCAN+rVV10": [-0.49, 0.51, 7.4, 8.4, 9.0], "optB88-vdW": [-0.37, 0.53, 7.2, 8.2, 8.9], "RPBE": [-0.38, 0.55, 7.0, 8.0, 8.7], "bonds_at_the_saddle": "Mo–O 2.92 Å", "log10_prefactor": 12.8}, {"step": "MoCp(CO)2(NO)* → MoCp(CO)2(NO)(g)", "rev-vdW-DF2": [6.14, 6.14, -44.8, -33.3, -25.3], "r²SCAN+rVV10": [6.77, 6.77, -51.5, -38.9, -30.0], "optB88-vdW": [5.96, 5.96, -42.8, -31.7, -23.9], "RPBE": [3.51, 3.51, -16.7, -10.2, -5.6], "log10_prefactor": 20.7}], "CH3CH(CH3)OH*": [{"step": "CH3CH(CH3)OH* → CH3CH(CH3)O* + H*", "values": "as above"}, {"step": "CH3CH(CH3)OH* → CH3CH(CH3)OH(g)", "rev-vdW-DF2": [1.03, 1.03, 6.5, 8.3, 9.5], "r²SCAN+rVV10": [1.19, 1.19, 4.8, 6.8, 8.2], "optB88-vdW": [1.08, 1.08, 5.9, 7.8, 9.1], "RPBE": [0.13, 0.13, 13.0, 13.1, 13.1], "log10_prefactor": 17.3}, {"step": "CH3CH(CH3)OH* → CH3CH(CH2)OH* + H*", "rev-vdW-DF2": [-0.52, 0.69, 6.6, 7.6, 8.3], "r²SCAN+rVV10": [-0.64, 0.69, 6.6, 7.6, 8.3], "optB88-vdW": [-0.44, 0.77, 5.8, 6.9, 7.7], "RPBE": [-0.16, 0.97, 3.6, 5.1, 6.2], "bonds_at_the_saddle": "C–H 1.54 Å", "log10_prefactor": 13.7}], "(Cp)*": [{"step": "(Cp)* → CHCHCHCHCH*", "values": "as above"}, {"step": "(Cp)* → cyclo[CCHCHCHCH]* + H*", "rev-vdW-DF2": [-0.31, 0.75, 6.2, 7.3, 8.2], "r²SCAN+rVV10": [-0.41, 0.75, 6.2, 7.4, 8.2], "optB88-vdW": [-0.29, 0.8, 5.7, 6.9, 7.8], "RPBE": [-0.27, 0.78, 5.9, 7.1, 8.0], "bonds_at_the_saddle": "C–H 1.51 Å", "log10_prefactor": 14.0}], "CO*": [{"step": "CO* → C* + O*", "values": "as above"}, {"step": "CO* → CO(g)", "rev-vdW-DF2": [1.97, 1.97, -4.7, -1.1, 1.4], "r²SCAN+rVV10": [2.17, 2.17, -6.7, -2.8, -0.1], "optB88-vdW": [1.91, 1.91, -4.0, -0.5, 1.8], "RPBE": [1.45, 1.45, 0.9, 3.5, 5.3], "log10_prefactor": 16.2}], "NO*": [{"step": "NO* → N* + O*", "note": "Its lowest proposed path had no saddle. Any further barrier is the height of a pose on that path over the lowest one.", "rev-vdW-DF2": [-3.16, 0.0, 13.0, 13.1, 13.1], "r²SCAN+rVV10": [-3.37, 0.0, 13.0, 13.1, 13.1], "optB88-vdW": [-3.22, 0.0, 13.0, 13.1, 13.1], "RPBE": [-3.12, 0.0, 13.0, 13.1, 13.1], "log10_prefactor": 13.1}, {"step": "NO* → NO(g)", "rev-vdW-DF2": [3.82, 3.82, -23.5, -16.5, -11.5], "r²SCAN+rVV10": [3.96, 3.96, -24.9, -17.7, -12.6], "optB88-vdW": [3.8, 3.8, -23.2, -16.2, -11.4], "RPBE": [2.97, 2.97, -14.3, -8.9, -5.1], "log10_prefactor": 17.2}]}, "the_precursor_alone": {"about": "One dose and purge of the precursor on the clean face at 400 °C, in rev-vdW-DF2's simulation.", "gases_given_off_less_taken_up_per_nm2": {"MoCp(CO)2(NO)(g)": -2.1, "CO(g)": 1.9, "H2(g)": 0.34, "N2(g)": 0.014, "HCN(g)": 0.0063}, "left_on_each_nm2": {"O*": 2.4, "MoCpN(CO)*": 1.9, "C2*": 0.4, "C*": 0.21, "N*": 0.11}, "one_of_its_routes": "MoCp(CO)2(NO)(g) → MoCpN(CO)* + CO(g) + O*", "steps": [{"step": "MoCp(CO)2(NO)(g) → MoCp(CO)2(NO)*", "values": "as above"}, {"step": "MoCp(CO)2(NO)* → MoCpN(CO)2* + O*, with no saddle by assumption", "values": "as above"}, {"step": "MoCpN(CO)2* → MoCpN(CO)* + CO*", "values": "as above"}, {"step": "CO* → CO(g)", "values": "as above"}]}, "by_thermodynamics": {"about": "Each reactant's most favourable overall reaction by itself or with the film, whatever its rate, among the calculated solids and this network's gases, by rev-vdW-DF2's free energy at 300 °C.", "MoCp(CO)2(NO)": {"reaction": "33/2 Mo(s) + MoCp(CO)2(NO)(g) → 7 Mo2C(s) + Mo2N(s) + 3/2 MoO2(s) + 5/2 H2(g)", "electronic energy, and free energy at 200, 300 and 400 °C with each gas at 1 bar, in eV": {"rev-vdW-DF2": [-10.91, -11.78, -11.79, -11.84], "r²SCAN+rVV10": [-10.81, -11.68, -11.7, -11.74], "optB88-vdW": [-10.86, -11.73, -11.75, -11.79], "RPBE": [-6.62, -7.49, -7.5, -7.54]}, "agreement": "The functionals agree on the sign at 300 °C, where they differ by up to 4.29 eV, or 40% of its mean size."}, "CH3CH(CH3)OH": {"reaction": "13/2 Mo(s) + CH3CH(CH3)OH(g) → 3 Mo2C(s) + 1/2 MoO2(s) + 4 H2(g)", "electronic energy, and free energy at 200, 300 and 400 °C with each gas at 1 bar, in eV": {"rev-vdW-DF2": [-1.43, -3.79, -4.09, -4.41], "r²SCAN+rVV10": [-0.98, -3.34, -3.64, -3.96], "optB88-vdW": [-1.47, -3.83, -4.13, -4.45], "RPBE": [-0.16, -2.52, -2.82, -3.14]}, "agreement": "The functionals agree on the sign at 300 °C, where they differ by up to 1.31 eV, or 36% of its mean size."}}, "decomposition_in_the_gas": {"method": "Single points in Gaussian bases in our DFT code, on PBE0-D3(BJ) structures, for the single steps that a search with the learned potential OrbMol-v2 found likeliest. Saddles have transition-state theory's rates, and bonds that break without one a ceiling, from rejoining at every collision. The rates are for 10 Pa of the vapour in 100 Pa of N2, and are forward ones alone, so less is lost where the products rejoin. Surfaces, chains and routes of several steps aren't counted, and can be far faster. Against 5 measured rates of silanes' and aluminium alkyls' eliminations at high pressure, the rates were off by a mean factor of 18.1 in ωB97M-V, 19.8 in PBE0-D3(BJ) and 86.0 in r²SCAN-D4. As free-energy barriers, in ωB97M-V, 8 differences between them of over 0.2 eV (0.68 on average) were 29% off, and 100% had the right sign. So ωB97M-V missed our pass mark (tenfold, with differences under 50% off and 85% right in sign). No transition metal's rate was checked, nor the slowing at low pressure. These rates aren't in the simulation.", "MoCp(CO)2(NO)": {"fastest_at_400_°C": "MoCp(CO)2(NO) → MoCp(CO)(NO) + CO", "log10 of a ceiling on the calculated channels' forward rate per second at 200, 300 and 400 °C": {"ωB97M-V": [-3.8, 0.0, 2.7], "PBE0-D3(BJ)": [-7.1, -2.7, 0.4], "r²SCAN-D4": [-8.1, -3.5, -0.3], "ωB97M(2)": [-5.1, -1.0, 1.8], "CCSD(T)": [-4.5, -0.5, 2.2]}}, "CH3CH(CH3)OH": {"fastest_at_400_°C": "CH3CH(CH3)OH → CH3CHCH2 + H2O", "log10 of the calculated channels' forward rate per second at 200, 300 and 400 °C": {"ωB97M-V": [-16.1, -10.9, -7.3], "PBE0-D3(BJ)": [-15.7, -10.5, -6.9], "r²SCAN-D4": [-14.0, -9.2, -5.6], "ωB97M(2)": [-16.6, -11.3, -7.6], "CCSD(T)": [-16.9, -11.6, -7.8]}}}}, "simulated_growth": {"about": "Simulated every 25 °C. Growth is the metal's atoms a nm² in the last cycle, and counts from 0.15. It's unlimited, as in chemical vapour deposition, if it's over 30 or if a dose of the precursor by itself still deposits over a quarter as much after 200 to 1,900 s of it, on the shared steps, which lack any traps or routes that this cycle's add. That deposit may then still be changing, by tenfold or more. What one reactant deposits otherwise is named at about that share, and etching is a net loss of the metal. Such rates assume an endless supply of gas. Self-limited growth needn't be saturated, since the cycle may clear the residues that stop a reactant by itself. A window is where growth is self-limited, the metal's share of the deposit is within 9 at.% of the film's, the precursor doesn't go on depositing with its residues, and no foreign solid is named. One is named only if it's favoured at the end of every dose (in unlimited growth, of the precursor's), among the elements and the incomplete set of compounds, nearly all binary, that were calculated. The face also has to hold over one atom a nm² of each of its foreign elements, even if only in whole ligands, so a solid may be favoured within a window too. Of several, the one that gains most for each of its atoms is named, though another may be more stable. All four functionals put every checked deposition from a halide, a carbonyl or RuO4 too far uphill, by about half of its enthalpy's mean size, so a lack of growth, or etching, may be false even where they agree.", "doubt": "The precursor's carbon has no sink in the model's main runs, so any that stays shuts the face, and limits the growth by assumption. A lack of deposition by the precursor alone, or a window's upper end, is therefore no sign that it's stable. In the other limit, if its carbon can also become graphite with no barrier, which may be too easy, the precursor alone first goes on depositing at 575 °C in rev-vdW-DF2. Only bare C atoms and chains become graphite, so any other fragments can jam the face, and delay that by over 100 K.", "rev-vdW-DF2": {"outcomes": {"50 to 650 °C": "no growth of Mo, with solid C favoured"}, "°C": [100, 150, 200, 250, 300, 350, 400], "Mo in a cycle": [0, 0, 0, 0, 0, 0, 0], "Mo from the precursor alone, with no sink for its carbon": [0, 0, 0, 0, 0, 0, 0], "Mo from the precursor alone, if its residues can form solids, and its carbon graphite, with no barrier": [0, 0, 0, 0, 0, 0, 0], "C left in broken ligands by its first dose": [0, 0, 0, 0, 0.03, 0.19, 1.0], "at_400_°C_where_the_cycles_give_no_growth": {"left_on_each_nm2": {"O*": 3.2, "MoCpN(CO)*": 2.3, "C2*": 0.86, "C*": 0.31}, "most_limiting_step": "The face is still slowly filling with C, N and O, of which the doses remove less than they bring."}}, "r²SCAN+rVV10": {"outcomes": {"50 to 650 °C": "no growth of Mo, with solid C favoured"}, "°C": [100, 150, 200, 250, 300, 350, 400], "Mo in a cycle": [0, 0, 0, 0, 0, 0, 0], "Mo from the precursor alone, with no sink for its carbon": [0, 0, 0, 0, 0, 0, 0], "Mo from the precursor alone, if its residues can form solids, and its carbon graphite, with no barrier": [0, 0, 0, 0, 0, 0, 0], "C left in broken ligands by its first dose": [0, 0, 0, 0, 0.0051, 0.04, 0.24], "at_400_°C_where_the_cycles_give_no_growth": {"left_on_each_nm2": {"O*": 2.9, "MoCpN(CO)*": 2.4, "C2*": 0.21, "MoCpN(CO)2*": 0.15}}}, "optB88-vdW": {"outcomes": {"50 to 650 °C": "no growth of Mo, with solid C favoured"}, "°C": [100, 150, 200, 250, 300, 350, 400], "Mo in a cycle": [0, 0, 0, 0, 0, 0, 0], "Mo from the precursor alone, with no sink for its carbon": [0, 0, 0, 0, 0, 0, 0], "Mo from the precursor alone, if its residues can form solids, and its carbon graphite, with no barrier": [0, 0, 0, 0, 0, 0, 0], "C left in broken ligands by its first dose": [0, 0, 0, 0, 0.039, 0.21, 0.89], "at_400_°C_where_the_cycles_give_no_growth": {"left_on_each_nm2": {"O*": 3.3, "MoCpN(CO)*": 2.3, "C2*": 0.73, "C*": 0.39}, "most_limiting_step": "The face is still slowly filling with C, N and O, of which the doses remove less than they bring."}}, "RPBE": {"outcomes": {"50 to 650 °C": "no growth of Mo, with solid C favoured"}, "°C": [100, 150, 200, 250, 300, 350, 400], "Mo in a cycle": [0, 0, 0, 0, 0, 0, 0], "Mo from the precursor alone, with no sink for its carbon": [0, 0, 0, 0, 0, 0, 0], "Mo from the precursor alone, if its residues can form solids, and its carbon graphite, with no barrier": [0, 0, 0, 0, 0, 0, 0], "C left in broken ligands by its first dose": [0, 0, 0, 0.0097, 0.096, 0.54, 2.1], "at_400_°C_where_the_cycles_give_no_growth": {"left_on_each_nm2": {"C2*": 5.9, "O*": 3.8, "C*": 0.52, "MoCpN(CO)*": 0.36}, "most_limiting_step": "MoCpN(CO)* → MoCpN* + CO*, in the dose and purge of CH3CH(CH3)OH. Its barrier on the bare face is 0.97 eV. Made ten times faster both ways, it raises the growth a few cycles later from 1.5e-07 to 1.5e-06, the most of 2 tried that pile up no residue. Over the last 20 of 200 more cycles the mean growth is 1.5e-06 with that haste, and 1.4e-07 without."}}, "rev-vdW-DF2, if every adsorbate crowds every other": {"50 to 650 °C": "no growth of Mo, with solid C favoured"}}, "one_simulated_cycle": {"about": "Cycle 100 of rev-vdW-DF2's simulation at 400 °C, on each nm². Only the largest amounts are given.", "doses": [{"dose": "MoCp(CO)2(NO)", "gases_given_off_less_taken_up": {}, "left_after_its_purge": {"O*": 3.2, "MoCpN(CO)*": 2.3, "C2*": 0.86, "C*": 0.31}}, {"dose": "CH3CH(CH3)OH", "gases_given_off_less_taken_up": {}, "left_after_its_purge": {"O*": 3.2, "MoCpN(CO)*": 2.3, "C2*": 0.86, "C*": 0.31}}]}, "simulated_window_up_to_400_°C": {"rev-vdW-DF2": "none", "r²SCAN+rVV10": "none", "optB88-vdW": "none", "RPBE": "none", "agreement": "No functional has one.", "rev-vdW-DF2, if every adsorbate crowds every other": "none"}}